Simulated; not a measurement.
{"formula": "Cs2MnSe2", "space_group": "Ibam", "property": "band gap and magnetic moments under pressure", "method": {"name": "r²SCAN+rVV10, from cells of slightly less and more volume with the shape and atoms relaxed, at 0 K", "program": "dft", "known_error": "In our tests of r²SCAN on nine mostly stiff crystals without moments, the gap's dE/d ln V was on average 1.0 eV from the measured one and its dE/dP 7 meV per GPa, though a soft crystal's error per GPa can be many times that, and those tests say nothing of a magnet's slopes."}, "notes": ["The remaining notes are on the crystal's structure and ground state.", "Without a U, the gap in r²SCAN+rVV10 of a compound with moments on an open d shell can be several times too narrow.", "r²SCAN+rVV10 can choose the wrong magnetic order, or give one to a crystal that really has none."], "caution": "Some of these results are doubtful; see the notes after them.", "values": {"gap_slope_with_pressure_meV_per_GPa": null, "gap_slope_with_log_volume_eV": null, "least_direct_gap_slope_with_log_volume_eV": null, "log_moment_slope_with_log_volume": 0.11, "hydrostatic_bulk_modulus_GPa": 22.2}, "structure": {"cell": {"a": 7.535, "b": 14.323, "c": 6.596}, "sites": [["Cs", "8j", 0.1612, 0.3512, 0], ["Mn", "4a", 0, 0, 0.25], ["Se", "8j", 0.1796, 0.0972, 0]], "relaxed_in": "r²SCAN+rVV10", "starting_structure": "a measured one from the Crystallography Open Database"}, "ground_state": {"method": "r²SCAN+rVV10", "program": "dft", "energy_above_hull_meV_per_atom": 0, "band_gap_eV": 2.55, "magnetic_order": "antiferromagnetic"}, "notes_on_the_results": {"notes": ["With 2% less and more volume (steps of 0.02 in ln V), and the shape and atoms relaxed, in the same magnetic order, the pressure changes by +0.47 and −0.42 GPa, which is a bulk modulus of 22.2 GPa. Each 1% of volume changes a by 0.40%, b by 0.34% and c by 0.26%.", "The r²SCAN+rVV10 gap changes by +43 meV when squeezed and by −67 meV when stretched. Those make no single slope. The squeezed side alone gives a dE/d ln V of −2.13 eV and the stretched side −3.33, and neither counts as a result.", "The least direct gap changes by +46 meV when squeezed and by −68 meV when stretched. Those make no single slope. The squeezed side alone gives a dE/d ln V of −2.32 eV and the stretched side −3.39, and neither counts as a result.", "The integral of the spin density's size, which is 0.95 μB per atom, changes by −0.23% when squeezed and by +0.21% when stretched, so d ln m/d ln V is 0.11.", "Its elastic constants didn't settle whether the structure is mechanically stable, and these results are for it with its symmetry kept."]}, "run_times": {"this_property": ["r²SCAN+rVV10 relaxation in a fixed cell, 6 runs (10 atoms, 120 k-points, spin-polarised): from 20 s (1 step) to 42 s (3 steps) on 16 vCPUs (AMD EPYC), summing to 3.3 min.", "r²SCAN+rVV10 single point with band energies, 3 runs (10 atoms, 120 k-points, bands at 27 k-points, spin-polarised): 20 to 25 s each on 16 vCPUs (AMD EPYC), summing to 67 s.", "Together these used 70 vCPU-minutes."]}}